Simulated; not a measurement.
{"formula": "Ga2Te2Se", "space_group": "Cc", "property": "Raman spectrum", "method": {"name": "harmonic modes at Γ, from force constants by displacements in r²SCAN+rVV10, and Born charges and Raman tensors by perturbation theory in r²SCAN, with Placzek's formula for a powder's areas at 532 nm and 300 K, off resonance", "program": "The DFT code, with our own scripts for the modes, their symmetries and their areas", "known_error": "In our tests on 40 insulators, half of 110 measured Raman lines were met within 1.4%, and nine in ten within 7%; the line of largest area was the one that is measured strongest in 8 of 10 crystals (whose spectra we took from memory), and no efficiency was set against a measured one."}, "notes": ["Strongest means of largest area. Widths aren't calculated, and a narrow line may stand taller.", "Only a few kinds of bond are examined in naming a mode's motion, so it may also stretch others.", "Stability away from Γ wasn't calculated.", "The values leave out spin–orbit coupling.", "The remaining notes are on the crystal's structure and ground state.", "Without spin–orbit coupling, a narrow gap in r²SCAN+rVV10 of a compound of Sb, Te, Hg or Tl can be too wide as well as too narrow."], "caution": "Some of these results are doubtful; see the notes after them.", "structure": {"cell": {"a": 12.217, "b": 7.265, "c": 7.649, "beta": 120.12}, "sites": [["Ga", "4a", 0, 0.0576, 0], ["Ga", "4a", 0.1741, 0.4068, 0.5036], ["Te", "4a", 0.0266, 0.4117, 0.1082], ["Te", "4a", 0.2167, 0.0955, 0.6778], ["Se", "4a", 0.3695, 0.4128, 0.1265]], "relaxed_in": "r²SCAN+rVV10", "starting_structure": "a calculated one from the Open Quantum Materials Database"}, "values": {"lines_allowed_by_symmetry": 27, "strongest_line_cm-1": 123, "strongest_line_percent_of_area": 52, "strongest_line_efficiency_1e-9_per_cm_per_sr": 12000, "total_efficiency_1e-9_per_cm_per_sr": 24000, "lines": [{"frequency_cm-1": 42, "symmetry": "A′", "area_percent_of_strongest": null, "kinetic_energy_and_motion": "Te 86%"}, {"frequency_cm-1": 47, "symmetry": "A″", "area_percent_of_strongest": null, "kinetic_energy_and_motion": "Te 74%, Ga 17%"}, {"frequency_cm-1": 50, "symmetry": "A′", "area_percent_of_strongest": null, "kinetic_energy_and_motion": "Te 48%, Ga 34%, Se 19%"}, {"frequency_cm-1": 58, "symmetry": "A″", "area_percent_of_strongest": 5, "kinetic_energy_and_motion": "Te 70%, Ga 22%"}, {"frequency_cm-1": 66, "symmetry": "A″", "area_percent_of_strongest": 1, "kinetic_energy_and_motion": "Te 54%, Ga 35%"}, {"frequency_cm-1": 72, "symmetry": "A′", "area_percent_of_strongest": 10, "kinetic_energy_and_motion": "Ga 46%, Te 29%, Se 25%"}, {"frequency_cm-1": 80, "symmetry": "A″", "area_percent_of_strongest": 3, "kinetic_energy_and_motion": "Te 55%, Ga 27%, Se 18%"}, {"frequency_cm-1": 82, "symmetry": "A′", "area_percent_of_strongest": 10, "kinetic_energy_and_motion": "Te 58%, Ga 33%"}, {"frequency_cm-1": 90, "symmetry": "A′", "area_percent_of_strongest": 13, "kinetic_energy_and_motion": "Te 39%, Se 33%, Ga 28%"}, {"frequency_cm-1": 91, "symmetry": "A″", "area_percent_of_strongest": 8, "kinetic_energy_and_motion": "Te 53%, Ga 36%"}, {"frequency_cm-1": 107, "symmetry": "A″", "area_percent_of_strongest": 4, "kinetic_energy_and_motion": "Se 44%, Ga 28%, Te 28%"}, {"frequency_cm-1": 123, "symmetry": "A′", "area_percent_of_strongest": 100, "kinetic_energy_and_motion": "Te 56%, Se 36%"}, {"frequency_cm-1": 154, "symmetry": "A″", "area_percent_of_strongest": 4, "kinetic_energy_and_motion": "Te 74%, Se 19%"}, {"frequency_cm-1": 161, "symmetry": "A′", "area_percent_of_strongest": "<1", "kinetic_energy_and_motion": "Te 61%, Se 25%; stretches Ga–Te"}, {"frequency_cm-1": 164, "symmetry": "A″", "area_percent_of_strongest": 3, "kinetic_energy_and_motion": "Te 44%, Se 33%, Ga 23%; stretches Ga–Te"}, {"frequency_cm-1": 177, "symmetry": "A′", "area_percent_of_strongest": 4, "kinetic_energy_and_motion": "Ga 54%, Te 45%; stretches Ga–Te"}, {"frequency_cm-1": 186, "symmetry": "A′", "area_percent_of_strongest": 1, "kinetic_energy_and_motion": "Ga 57%, Se 23%, Te 19%; stretches Ga–Te"}, {"frequency_cm-1": 186, "symmetry": "A″", "area_percent_of_strongest": 1, "kinetic_energy_and_motion": "Ga 55%, Te 23%, Se 22%; stretches Ga–Te"}, {"frequency_cm-1": 192, "symmetry": "A″", "area_percent_of_strongest": 1, "kinetic_energy_and_motion": "Ga 59%, Se 27%; stretches Ga–Te and Ga–Se"}, {"frequency_cm-1": 206, "symmetry": "A′", "area_percent_of_strongest": 2, "kinetic_energy_and_motion": "Ga 51%, Se 45%; stretches Ga–Se"}, {"frequency_cm-1": 207, "symmetry": "A″", "area_percent_of_strongest": "<1", "kinetic_energy_and_motion": "Ga 58%, Se 37%; stretches Ga–Se"}, {"frequency_cm-1": 219, "symmetry": "A″", "area_percent_of_strongest": "<1", "kinetic_energy_and_motion": "Ga 62%, Se 27%; stretches Ga–Se and Ga–Te"}, {"frequency_cm-1": 221, "symmetry": "A′", "area_percent_of_strongest": 3, "kinetic_energy_and_motion": "Ga 61%, Se 32%; stretches Ga–Se"}, {"frequency_cm-1": 234, "symmetry": "A″", "area_percent_of_strongest": 1, "kinetic_energy_and_motion": "Ga 71%, Te 21%; stretches Ga–Te"}, {"frequency_cm-1": 235, "symmetry": "A′", "area_percent_of_strongest": 2, "kinetic_energy_and_motion": "Ga 65%, Te 23%; stretches Ga–Te"}, {"frequency_cm-1": 244, "symmetry": "A″", "area_percent_of_strongest": 4, "kinetic_energy_and_motion": "Ga 70%, Te 20%; stretches Ga–Te"}, {"frequency_cm-1": 248, "symmetry": "A′", "area_percent_of_strongest": 11, "kinetic_energy_and_motion": "Ga 76%, Te 18%; stretches Ga–Te"}], "optical_modes_by_where_symmetry_allows_them": {"Raman and infrared": "13A′ + 14A″"}, "mean_electronic_permittivity": 8.64}, "ground_state": {"method": "r²SCAN+rVV10", "program": "dft", "energy_above_hull_meV_per_atom": 30, "magnetic_order": "none"}, "notes_on_the_results": {"notes": ["Its lines under 50 cm⁻¹ aren't counted among the strongest, in the shares or in the efficiencies. They lie close to the laser's own line, and their areas go nearly as the inverse square of an unsure frequency. As calculated, and in percent of the strongest line above 50 cm⁻¹, those areas are 16 at 42, 11 at 47 and 2 at 50 cm⁻¹.", "In the vibration at 123 cm⁻¹, with the largest move of an atom taken as 0.1 Å, the first-order changes of length include +0.03 to +0.04 Å for Ga–Se (2.46 to 2.49 Å long) and +0.02 to +0.06 Å for Ga–Te (2.54 to 2.67 Å long, and changing most at 2.66).", "For the three strongest lines above 50 cm⁻¹, the sites with at least 15% of the kinetic energy are: Se (36%), Te2 (34%) and Te1 (22%) in the A′ line at 123 cm⁻¹; Se (33%), Te1 (21%), Te2 (19%) and Ga2 (16%) in the A′ line at 90 cm⁻¹; Ga1 (52%), Ga2 (25%) and Te2 (15%) in the A′ line at 248 cm⁻¹. An element's sites are numbered in the structure's order.", "With a least direct gap of only 1.06 eV in r²SCAN+rVV10, the Raman strengths are rough, and in our test a gap of 1.2 eV gave ZnO the wrong strongest line. They grow fast as a gap narrows, so any error in the gap shows in them, and a laser of 2.33 eV that is near the real gap, or above it, gives other strengths, by resonance.", "Polar modes are given at their transverse frequencies, with only the Raman area that is scattered within about 15 cm⁻¹ of those. Their longitudinal and oblique waves scatter at other frequencies, up to 258 cm⁻¹, and are left out of the lines, the total and the shares.", "The remaining notes are on the crystal's structure and ground state.", "Another structure of this formula, one from OQMD in space group Cc too but with its atoms arranged differently, lies 15 meV per atom below the crystal."]}, "run_times": {"this_property": ["r²SCAN+rVV10 finite-difference Γ-point phonons with their ground state (10 atoms, 84 k-points): 3.5 min on 16 vCPUs (Intel Xeon).", "r²SCAN DFPT permittivity and Born charges with their ground state (10 atoms, 84 k-points, 288-point k-mesh for the density and further k-points of its own for the field's response): 3.4 min on 16 vCPUs (AMD EPYC).", "r²SCAN DFPT Raman tensors and χ⁽²⁾ with their ground state (10 atoms, 48 k-points, 448-point k-mesh for the density and further k-points of its own for the field's response): 32 min on 16 vCPUs (Intel Xeon).", "Together these used 10 vCPU-hours."]}}